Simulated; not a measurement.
{"formula": "Mg2HfZn3", "space_group": "P4/mmm", "property": "relaxed structure and formation energy", "method": {"name": "r²SCAN", "program": "dft", "known_error": "On alloys and other crystals with few anions or none in our tests, it missed measured formation enthalpies by 0.05 eV per atom and volumes by 1.5% on average. Its competing phases and elements may have used any of our builds. Put on one zero, their energies agreed within 0.13 meV per atom in nine of ten, but about one magnetic run in fifty ended in another state."}, "notes": ["The values with spin–orbit coupling rest on a further run, with no atom moved. All the others leave it out.", "The hull is built from a list of measured and predicted phases of these elements, in the same method. Most of those were relaxed by a learned potential and then loosely by DFT, which in a few left the potential's cell as it was.", "In our tests the cohesive energies of 22 transition metals missed by 0.4 eV per atom on average, and a compound carries its elements' errors in proportion.", "The states at the Fermi level are averaged over about 0.1 eV.", "A label such as Zn1 counts that element's sites, in the structure's order.", "The formation energy is relative to hcp Mg, hcp Hf and hcp Zn.", "Our list of phases has no other structure of this formula, so none was compared."], "structure": {"cell": {"a": 3.173, "c": 10.3}, "sites": [["Mg", "2g", 0, 0, 0.3357], ["Hf", "1a", 0, 0, 0], ["Zn", "1d", 0.5, 0.5, 0.5], ["Zn", "2h", 0.5, 0.5, 0.1722]], "relaxed_in": "r²SCAN", "before_relaxation": {"source": "a calculated one from the Alexandria database", "space_group": "P4/mmm", "cell": {"a": 3.09, "c": 11.288}, "sites": [["Mg", "2g", 0, 0, 0.3351], ["Hf", "1a", 0, 0, 0], ["Zn", "1d", 0.5, 0.5, 0.5], ["Zn", "2h", 0.5, 0.5, 0.1681]]}}, "values": {"formation_energy_eV_per_atom": -0.141, "energy_above_hull_meV_per_atom": 50, "cohesive_energy_eV_per_atom": 2.51, "band_gap_eV": 0.0, "states_at_fermi_level_per_eV_per_atom": 0.35, "unenhanced_sommerfeld_coefficient_mJ_per_K2_per_mol_of_atoms": 0.82, "density_g_per_cm3": 6.78, "volume_Å3_per_atom": 17.28, "magnetic_order": "none", "formation_energy_with_spin_orbit_eV_per_atom": -0.141, "band_gap_with_spin_orbit_eV": 0.0, "states_at_fermi_level_with_spin_orbit_per_eV_per_atom": 0.35, "dimensions_of_bonding": 3, "is_polar": false, "nearest_neighbours_Å": {"Mg–Zn": 2.8, "Hf–Zn": 2.86}, "neighbours": {"Mg": "8 Zn (4 at 2.80 and 4 at 2.81 Å) and 4 Mg at 3.17 Å", "Hf": "8 Zn at 2.86 Å and 4 Hf at 3.17 Å", "Zn1": "8 Mg at 2.81 Å and 4 Zn at 3.17 Å", "Zn2": "4 Mg at 2.80 Å, 4 Hf at 2.86 Å and 4 Zn at 3.17 Å"}, "shortest_distances_of_other_pairs_Å": {"Mg–Hf": 3.46}, "lowest_mixture_of_other_formulas": [{"formula": "MgHfZn4", "space_group": "P6/mmm", "share_of_atoms": 0.5, "formation_energy_eV_per_atom": -0.239, "structure_is_by_analogy": true}, {"formula": "HfZn2", "space_group": "Fd-3m", "share_of_atoms": 0.25, "formation_energy_eV_per_atom": -0.288, "structure_is_from": "the Materials Project"}, {"formula": "Mg", "share_of_atoms": 0.25}], "energy_above_that_mixture_meV_per_atom": 50}, "notes_on_the_results": {"notes": ["DFT reaches this structure both by itself and after a learned potential has taken the relaxation's first steps. No distortion of lower symmetry was looked for, except any that an order of spins or orbitals brings, so the crystal may be unstable against one.", "No lower state came from starting with parallel or opposed spins. The first, coarse run had moments, which died in the relaxation."]}, "run_times": {"relaxation_and_ground_state": ["The learned potential PET-MAD, first guess at the structure, which DFT may not use (6 atoms): 11 s on 4 vCPUs (AMD EPYC).", "r²SCAN single point, 13 runs: from 4 s (6 atoms, 384 k-points, light settings) to 27 s (12 atoms, 200 k-points, spin-polarised, light settings) on 4 vCPUs, summing to 2.8 min.", "r²SCAN relaxation, 3 runs (6 atoms): from 6 s (384 k-points, spin-polarised, 5 steps) to 8 s (864 k-points, 4 steps) on 16 vCPUs, summing to 20 s.", "r²SCAN relaxation, 2 runs (6 atoms, 144 k-points): 7 s (2 steps) and 14 s (8 steps) on 4 vCPUs (Intel Xeon).", "r²SCAN single point with band energies (6 atoms, 432 k-points, bands at 207 k-points): 22 s on 4 vCPUs (Intel Xeon).", "r²SCAN single point with density of states (6 atoms, 243 k-points, 1,944-point k-mesh for the density of states): 11 s on 4 vCPUs (Intel Xeon).", "r²SCAN+SOC single point with density of states (6 atoms, 243 k-points, 1,944-point k-mesh for the density of states): 8 s on 16 vCPUs (AMD EPYC).", "Together these used 23 vCPU-minutes."]}}